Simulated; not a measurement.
{"formula": "Ca2NbPt3Si4", "space_group": "P-4m2", "property": "electric field gradients and quadrupole couplings", "method": {"name": "r²SCAN", "program": "dft", "known_error": "These runs use's own PAW data, which differ from the ground state's."}, "notes": ["The gradients are for atoms at rest. Vzz is the tensor's principal value of largest size. A coupling is the size of eQVzz/h, for the isotope's tabulated quadrupole moment Q (Stone, IAEA, INDC(NDS)-0833, 2021). A site's number counts its element's sites in the structure's order.", "Spin–orbit coupling is left out, which can move the gradients at and beside Pt. In our tests it moved some heavy elements' by next to nothing, and Bi's in Bi₂Se₃ by over half."], "caution": "Some of these results are doubtful; see the notes after them.", "values": {"sites": {"Ca": {"Vzz_1e21_V_per_m2": 0.85, "asymmetry": 0.64, "isotope": "43Ca", "quadrupole_coupling_size_MHz": 0.84, "highest_NQR_line_MHz": 0.172}, "Nb": {"Vzz_1e21_V_per_m2": 2.29, "asymmetry": 0.0, "isotope": "93Nb", "quadrupole_coupling_size_MHz": 17.8, "highest_NQR_line_MHz": 2.96}, "Pt1": {"Vzz_1e21_V_per_m2": 18.1, "asymmetry": 0.0, "Vzz_axis": "along c"}, "Pt2": {"Vzz_1e21_V_per_m2": -11.3, "asymmetry": 0.45, "Vzz_axis": "along c (towards a neighbouring Si)"}, "Si1": {"Vzz_1e21_V_per_m2": -2.78, "asymmetry": 0.0}, "Si2": {"Vzz_1e21_V_per_m2": -3.14, "asymmetry": 0.0}, "Si3": {"Vzz_1e21_V_per_m2": 4.43, "asymmetry": 0.9}}}, "structure": {"cell": {"a": 4.131, "c": 10.52}, "sites": [["Ca", "2g", 0, 0.5, 0.2575], ["Nb", "1a", 0, 0, 0], ["Pt", "1b", 0.5, 0.5, 0], ["Pt", "2g", 0, 0.5, 0.6211], ["Si", "1c", 0.5, 0.5, 0.5], ["Si", "1d", 0, 0, 0.5], ["Si", "2g", 0, 0.5, 0.8556]], "relaxed_in": "r²SCAN", "starting_structure": "a calculated one from the Alexandria database"}, "ground_state": {"method": "r²SCAN", "program": "dft", "energy_above_hull_meV_per_atom": 68, "magnetic_order": "none"}, "notes_on_the_results": {"notes": ["By Löwdin's projections in the DFT code, Pt1's d orbitals hold 8.91 electrons, and dxy + dx²−y² − (dxz + dyz)/2 − dz² is −0.05, with z along the axis of Vzz; Pt2's d orbitals hold 8.97 electrons, and dxy + dx²−y² − (dxz + dyz)/2 − dz² is −0.05, with z along the axis of Vzz. These counts move charge from anions to cations, so they compare only between sites with like neighbours, and to about 0.03 electron. A positive imbalance makes Vzz more positive, but uneven p orbitals, which aren't counted, often outweigh it.", "The gradient at Pt1 and Pt2 is what is left of large parts that cancel.", "At Ca, Nb, Si1, Si2 and Si3, a coarser mesh of k-points may change the gradient by up to a quarter, or by 0.04 × 10²¹ V/m² where it is small.", "We haven't compared a gradient at Pt1 and Pt2 with measurement, so the known error doesn't cover it.", "Where the asymmetry is near 1, Vzz's sign and axis say little."]}, "run_times": {"this_property": ["r²SCAN single point with electric field gradients (10 atoms, 2,250 k-points): 2.1 min on 4 vCPUs (Intel Xeon).", "r²SCAN single point with electric field gradients on a coarser k-mesh as a check (10 atoms, 1,014 k-points): 83 s on 4 vCPUs (Intel Xeon).", "r²SCAN single point (10 atoms, 486 k-points): 23 s on 4 vCPUs (AMD EPYC).", "Together these used 15 vCPU-minutes."]}}